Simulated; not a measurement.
{"step": "CH2CC* → CH2* + C2*", "face": "ε-TaN(10-11)", "about": "Part of a network of reactions for the thermal atomic layer deposition of TaN on itself. The slab was cut from the crystal at rev-vdW-DF2's lattice (a = 5.210, c = 2.913 Å), and is 9.2 Å thick, with its lowest 58% of atoms held and N outermost. In rev-vdW-DF2 it had the lowest surface energy of 12 endings with the film's own formula, of 4 low-index faces that aren't polar, each in its smallest cell. In rev-vdW-DF2's tests of this slab with Cl, CO and an adatom, a finer k-mesh than the energies' moved an energy of adsorption by up to 0.02 eV (0.7%), a wider cell (where the site was the same) by 0.006 eV (0.3%), and more held layers by 0.03 eV (1.1%), where the percentages are of those energies' mean size. Vibrations are taken on a rigid slab, so by the reduced mass the stretch of a bond to one of its N, other than H's, can be a quarter or more too low. The film is taken to be this form of the crystal, though it may grow in another, or be amorphous.", "method": "Plane-wave PAW DFT in our DFT code. rev-vdW-DF2 made the structures and vibrations, from starts that learned potentials proposed, and r²SCAN+rVV10, optB88-vdW and RPBE are single points on those structures. optB88-vdW is close kin to rev-vdW-DF2, so their agreement shows little, and RPBE has no dispersion, so it binds large fragments too weakly. A star marks what is adsorbed. Each fragment is alone in its cell on a clean face, where a film that grows is crowded and rough. Energies are electronic, with no zero-point energy unless they say so. The slab is Ta48N48, with its lowest 56 atoms held, in a cell of 1.12 nm² by 25 Å, with a dipole correction. Its k-mesh is 2×2 shifted for structures and 3×3 shifted for energies, which are extrapolated from a Gaussian smearing of 0.2 eV. Each energy had a search for lower electronic states. rev-vdW-DF2's also tested for a magnet, and the other methods have spin only where it found one. Wavenumbers are with the slab held still, so by the reduced mass the stretch of a bond to one of its atoms is too low, by up to about half where that atom is much the lighter. Reactants and products are each at their lowest found, and apart, from runs that aren't among those timed here. Atoms count as bonded within 1.22 times the sum of their covalent radii plus 0.1 Å, and hollows of different stacking aren't told apart.", "search": "The learned potential PET-MAD began 18 scans and 40 guesses with the bonds half made, and refined the lowest, which it also tried at 24 other places. Another learned potential climbed from 32 copies of the lowest tops. DFT tried 1 of the lowest paths, and a lower one may exist. Moves between sites and conformers are taken to be faster than the step. One calculator jumped between all these structures, which is the likely cause of any warning on its trajectory's energy.", "known_errors": ["Against 15 barriers of small molecules on Ru, Rh, Ir and NiAl, derived from measurements (three are those of functionals that match molecular beams, one of them RPBE), the mean absolute error was 0.41 eV (46% of the mean size) in rev-vdW-DF2, 0.50 (55%) in r²SCAN+rVV10, 0.35 (39%) in optB88-vdW and 0.16 (18%) in RPBE. On average rev-vdW-DF2 put the 7 from the gas 0.56 eV (77%) too low, the 5 splittings on the surface 0.29 eV (31%) too low and the 3 recombinations 0.28 eV (22%) too high. In rev-vdW-DF2, 29 differences between them of over 0.2 eV (0.87 on average) were 58% off, and 86% had the right sign. So rev-vdW-DF2 missed our pass mark (0.2 eV and 25%, with differences under 50% off and 85% right in sign). RPBE met it. Trends between faces are barely tested. No measured case had a halogen, a precursor or a large ligand, or was on Mo or a silicide.", "A random 162 steps were searched again on PET-MAD alone, about three times as hard and from another seed. In rev-vdW-DF2 its top was over 0.1 eV lower (about 14% of a typical barrier) in 24, and that much higher in 11. Only 10 of the lower ones were converged saddles that lead to the products, and those were at most 0.5 eV lower.", "As a test of the program alone, VASP made r²SCAN+rVV10 single points on the same structures for 1099 steps of smaller fragments without spin. Its barriers differed from our DFT code's by a mean 0.004 eV (0.6% of their mean size), and by at most 0.03."], "outcome": "The top is a saddle that was converged on DFT's forces, with a negative curvature along its mode. DFT relaxations from its two sides gave the structures before and after it. Those could stop at 0.05 eV/Å, so either may be a shelf and no true minimum.", "top_above_the_reactants_eV": {"rev-vdW-DF2": 1.44, "r²SCAN+rVV10": 1.41, "optB88-vdW": 1.4, "RPBE": 1.47, "range": "0.07 eV, 5% of their mean size (0.04 eV without RPBE)"}, "reaction_energy_eV": {"rev-vdW-DF2": 0.0, "r²SCAN+rVV10": -0.1, "optB88-vdW": 0.0, "RPBE": 0.12, "range": "0.22 eV, of values near zero (0.10 eV without RPBE)", "signs": "differ, but only by RPBE's"}, "rates": {"about": "By transition-state theory, at kT/h over the highest in free energy of the top and the two sides, with no tunnelling, diffusion or count of equivalent paths. Where two fragments meet, a constant is per site, and is to be multiplied by both coverages. The adsorbate's atoms vibrate harmonically on a rigid slab, with imaginary modes and those under 50 cm⁻¹ raised to that, which understates the entropy of what is loosely bound.", "°C": [200, 300, 400], "forward": {"rev-vdW-DF2_zero_point_change_to_the_top_eV": -0.08, "rev-vdW-DF2_prefactor_over_the_top_at_300_°C_per_s": "1.3e+13", "log10_rate_constant_per_s": {"rev-vdW-DF2": [-1.4, 1.2, 3.0], "r²SCAN+rVV10": [-1.1, 1.5, 3.3], "optB88-vdW": [-1.0, 1.6, 3.3], "RPBE": [-1.7, 0.9, 2.8], "range": [0.7, 0.7, 0.5], "range_without_RPBE": [0.4, 0.4, 0.3]}}, "backward": {"rev-vdW-DF2_zero_point_change_to_the_top_eV": 0.01, "rev-vdW-DF2_prefactor_over_the_top_at_300_°C_per_s": "8.1e+12", "log10_rate_constant_per_s": {"rev-vdW-DF2": [-2.7, 0.1, 2.0], "r²SCAN+rVV10": [-3.4, -0.5, 1.5], "optB88-vdW": [-2.2, 0.5, 2.3], "RPBE": [-1.7, 0.9, 2.7], "range": [1.7, 1.4, 1.2], "range_without_RPBE": [1.2, 1.0, 0.8]}}}, "in_rev-vdW-DF2": {"apart": {"CH2CC*": "C to 3 Ta; C to 2 Ta; C to 1 Ta", "CH2*": "C to 3 Ta; H to 1 Ta", "C2*": "C to 3 Ta (×2)"}, "along_the_path": {"before": {"eV_against_the_top_on_the_structures_mesh": -1.44, "parting_C2–C3_Å": 1.43, "bonded": "C to 3 Ta; C to 2 Ta; C to 1 Ta"}, "top": {"eV_against_the_top_on_the_structures_mesh": 0.0, "parting_C2–C3_Å": 2.32, "bonded": "C to 3 Ta (×2); C to 1 Ta"}, "after": {"eV_against_the_top_on_the_structures_mesh": -1.33, "parting_C2–C3_Å": 3.86, "bonded": "C to 3 Ta (×3); H to 1 Ta"}}, "at_the_top": {"bonds_to_the_slab_Å": {"C1–Ta(s)": [2.13, 2.49, 2.61], "C2–Ta(s)": [2.25, 2.25, 2.42], "C3–Ta(s)": [2.06]}, "own_bonds_Å": {"C1–C2": 1.31, "C3–H4": 1.1, "C3–H5": 1.1}, "bader_charge_e": -1.82, "bader_charges_e": {"C1": -0.69, "C2": -0.71, "C3": -0.51, "H4": 0.05, "H5": 0.05}, "work_function_eV": {"clean": 4.28, "with_it": 4.51}, "d_band_centre_of_the_bonded_atoms_when_clean_eV": 0.9, "largest_move_of_a_slab_atom_Å": 0.21, "wavenumbers_cm-1": "211i 150 287 333 386 422 455 545 606 620 858 1314 1480 2977 3061", "structure_Å": "C1 0.00 0.00 0.68; C2 -0.23 -1.28 0.50; C3 -0.43 -3.32 1.61; H4 -1.45 -3.23 2.00; H5 0.32 -3.19 2.40; Ta(s) 1.44 -0.81 -1.18; Ta(s) -1.99 -0.77 -0.82; Ta(s) 0.17 1.77 -0.50; Ta(s) 0.15 -3.32 -0.37"}}, "run_times": ["a search for a fragment's poses with the learned potential PET-MAD (101 atoms): 397 s on 16 vCPUs (AMD EPYC).", "a search for a step's saddles with the learned potential PET-MAD (101 atoms): 346 s on 16 vCPUs (Intel Xeon).", "rev-vdW-DF2 search for a saddle and its ends in our DFT code, with the learned potential PET-MAD choosing the steps (101 atoms): 802 s on 16 vCPUs (AMD EPYC).", "rev-vdW-DF2 relaxation of a slab in our DFT code (96 atoms): 72 s on 16 vCPUs (AMD EPYC).", "rev-vdW-DF2 single point on a slab in our DFT code, with a search for lower electronic states, 3 runs (96 to 101 atoms): 51 to 1,028 s each on 16 vCPUs (AMD EPYC, Intel Xeon).", "r²SCAN+rVV10 single point on a slab in our DFT code, with a search for lower electronic states, 2 runs (96 to 101 atoms): 468 to 514 s each on 16 vCPUs (AMD EPYC, Intel Xeon).", "optB88-vdW single point on a slab in our DFT code, with a search for lower electronic states, 2 runs (96 to 101 atoms): 78 to 137 s each on 16 vCPUs (AMD EPYC, Intel Xeon).", "RPBE single point on a slab in our DFT code, with a search for lower electronic states, 2 runs (96 to 101 atoms): 153 to 155 s each on 16 vCPUs (AMD EPYC, Intel Xeon).", "searches for saddles and their ends with a learned potential, and not DFT (101 atoms): 25 s on one shared H100.", "rev-vdW-DF2 force constants of an adsorbate by finite differences in our DFT code (101 atoms): 890 s on 16 vCPUs (AMD EPYC)."]}